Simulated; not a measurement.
{"formula": "Li10Zn4O9", "space_group": "P4_2/nmc", "property": "lattice thermal conductivity", "of": {"temperature_K": 300}, "method": {"name": "the phonons' Boltzmann equation with three-phonon, four-phonon and isotope scattering, and wave-like tunnelling between branches, on forces from r²SCAN", "program": "The DFT code, phono3py 4.13 and FourPhonon 1.3, with our own scripts for the force constants", "known_error": "In our test of r²SCAN near 300 K on 44 crystals that are bonded in three dimensions, it lay typically 13% above single crystals' measured values and 50% above polycrystals', and one in ten was off by a factor of 2."}, "notes": ["The crystal is taken as perfectly ordered, and any mixing of its elements on one kind of site, as in a solid solution, would usually lower the conductivity, and greatly if their masses differ widely.", "The conductivity is a mean over directions, for the perfect lattice as it is at 0 K, whether or not that survives to this temperature.", "The force constants were fitted to the forces in 32 randomly displaced supercells, with Born charges found by perturbation theory with r²SCAN.", "The strongest bonds set the cubic forces' share, which says little of a loosely held atom.", "The carriers' medians are weighted by the heat that each mode carries, and that of the free path needn't be the product of the other two. These medians follow whichever modes still carry the heat, so more scattering can raise them.", "Branches are counted from the lowest at each wavevector.", "The phonons' mesh has 81 wavevectors, and a listed mode's share of the heat is that of all its equivalent wavevectors together. The modes nearest Γ also stand for the longer waves that the mesh misses, so their shares, and those of the lowest frequencies, depend on the mesh.", "Tunnelling between branches is in the conductivity, and is left out of the shares of the heat and of the medians.", "An element's sites are numbered in the order in which the structure lists them.", "Wavevectors q are in the reciprocal axes of the conventional cell.", "The remaining notes are on the crystal's structure and ground state.", "The gap in r²SCAN is typically 20 to 30% too narrow, by our tests."], "structure": {"origin_choice": 2, "cell": {"a": 9.666, "c": 4.624}, "sites": [["Li", "4d", 0.25, 0.25, 0.0794], ["Li", "16h", 0.0627, 0.1059, 0.5389], ["Zn", "8g", 0.25, 0.5883, 0.5184], ["O", "2a", 0.75, 0.25, 0.75], ["O", "8f", 0.5765, 0.4235, 0.25], ["O", "8g", 0.25, 0.0924, 0.3191]], "relaxed_in": "r²SCAN", "starting_structure": "a calculated one from the Materials Project"}, "values": {"conductivity_W_per_m_K": 5.7, "conductivity_by_axis_W_per_m_K": {"a": 5.1, "b": 5.1, "c": 6.8}, "isotopically_pure_conductivity_W_per_m_K": 5.8, "conductivity_in_100_nm_grains_W_per_m_K": 3.8, "conductivity_by_axis_within_one_100_nm_grain_W_per_m_K": {"a": 3.3, "b": 3.3, "c": 4.8}, "frequency_below_which_heat_is_carried_in_100_nm_grains_cm-1": {"50%": 78, "90%": 273}, "percent_of_heat_by_the_lowest_three_branches_in_100_nm_grains": 53, "lattice_thermal_diffusivity_mm2_per_s": 1.7, "isochoric_heat_capacity_MJ_per_m3_K": 3.25, "heat_carriers": {"median_free_path_nm": 42, "median_speed_km_per_s": 3.3, "median_lifetime_ps": 13, "percent_of_heat_capacity_that_carries_half_the_heat": 0.41}, "frequency_below_which_heat_is_carried_cm-1": {"50%": 67, "90%": 174}, "percent_of_heat_by_frequency_cm-1": {"0 to 50": 22, "50 to 100": 55, "100 to 150": 11, "150 to 200": 2, "200 to 250": 2, "250 to 300": 2, "300 to 350": 2, "over 350": 3}, "percent_of_heat_by_branch": {"1": 29, "2": 25, "3": 9, "4": 11, "5": 8, "6": 1, "7 to 138": 18}, "modes_that_carry_the_most_heat": [{"branch": 1, "at": "q = (1/3, 0, 0)", "equivalent_wavevectors": 4, "frequency_cm-1": 41, "speed_km_per_s": 3.3, "lifetime_ps": 41, "percent_of_heat": 9.3}, {"branch": 4, "at": "q = (1/3, 0, 0)", "equivalent_wavevectors": 4, "frequency_cm-1": 79, "speed_km_per_s": 5.3, "lifetime_ps": 14, "percent_of_heat": 8.2}, {"branch": 2, "at": "q = (1/3, 0, 1/9)", "equivalent_wavevectors": 8, "frequency_cm-1": 53, "speed_km_per_s": 3.3, "lifetime_ps": 21, "percent_of_heat": 7.5}, {"branch": 1, "at": "q = (1/3, 0, 1/9)", "equivalent_wavevectors": 8, "frequency_cm-1": 52, "speed_km_per_s": 3.4, "lifetime_ps": 19, "percent_of_heat": 7.1}, {"branch": 3, "at": "q = (0, 0, 1/9)", "equivalent_wavevectors": 2, "frequency_cm-1": 54, "speed_km_per_s": 6.1, "lifetime_ps": 27, "percent_of_heat": 5.9}, {"branch": 2, "at": "q = (1/3, 0, 0)", "equivalent_wavevectors": 4, "frequency_cm-1": 49, "speed_km_per_s": 4.0, "lifetime_ps": 17, "percent_of_heat": 5.9}, {"branch": 5, "at": "q = (1/3, 0, 1/9)", "equivalent_wavevectors": 8, "frequency_cm-1": 97, "speed_km_per_s": 5.2, "lifetime_ps": 5.6, "percent_of_heat": 4.8}, {"branch": 1, "at": "q = (0, 0, 1/9)", "equivalent_wavevectors": 2, "frequency_cm-1": 35, "speed_km_per_s": 4.2, "lifetime_ps": 32, "percent_of_heat": 3.4}], "heat_capacity_weighted_anharmonic_linewidth_percent_of_frequency": 2.3, "cubic_forces_at_classical_thermal_displacements_percent_of_harmonic": 24, "four_phonon_percent_of_heat_carrying_phonons_scattering": 5, "tunnelling_percent_of_conductivity": 12}, "ground_state": {"method": "r²SCAN", "program": "dft", "energy_above_hull_meV_per_atom": 0, "magnetic_order": "none"}, "notes_on_the_results": {"notes": ["The conductivity would be 5% higher without four-phonon scattering, and unchanged in the relaxation-time approximation.", "Our own correction for the longest sound waves, which phono3py's mesh samples poorly, gives 21% of the conductivity.", "The grains' walls are taken to scatter every phonon. The conductivity in grains includes 0.70 W/(m K) of tunnelling, which was calculated again with the walls' scattering added to the modes' widths. The values by axis within one grain include tunnelling.", "Tunnelling isn't calculated again for the mean values without four-phonon scattering and with one isotope of each element, but is held at 0.70 W/(m K).", "By the fitted force constants, the lowest optical mode at Γ is 89 cm⁻¹, moving the atoms mostly perpendicular to c, with 61% of its kinetic energy on Zn, 25% on O (19% on O2) and 13% on Li (13% on Li2); and the lowest mode of the waves that double the cell, at X, is 58 cm⁻¹, moving the atoms mostly perpendicular to c, with 62% of its kinetic energy on Zn, 27% on O (13% on O2 and 10% on O3) and 11% on Li. A mode can be low because its atoms are heavy, so these shares needn't show which atom is held most loosely.", "A separate calculation of its harmonic spectrum, by frozen waves, found no imaginary mode at its own wavevectors."]}, "run_times": {"this_property": ["Drawing of randomly displaced supercells: 4 s on 4 vCPUs (AMD EPYC).", "r²SCAN single point, 36 runs: from 11 s (138 atoms, 3 k-points) to 41 s (230 atoms, 4 k-points) on 16 vCPUs (AMD EPYC), summing to 12 min.", "r²SCAN DFPT permittivity and Born charges with their ground state (46 atoms, 32 k-points, further k-points of its own for the field's response): 23 s on 16 vCPUs (AMD EPYC).", "phono3py and FourPhonon, phonon Boltzmann transport with three-phonon scattering and randomly sampled four-phonon processes, after a fit of force constants to given forces (46 atoms, 81 three-phonon q-points): 5.6 min on 16 vCPUs (AMD EPYC).", "Together these used 4.8 vCPU-hours."]}}